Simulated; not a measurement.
{"formula": "ZnCr5S8", "space_group": "I-4m2", "property": "lattice thermal conductivity", "of": {"temperature_K": 600}, "method": {"name": "the phonons' Boltzmann equation with three-phonon, four-phonon and isotope scattering but none by spins, and wave-like tunnelling between branches, on forces from r²SCAN", "program": "The DFT code, phono3py 4.13 and FourPhonon 1.3, with our own scripts for the force constants", "known_error": "In our test of r²SCAN near 300 K on 44 crystals that are bonded in three dimensions, it lay typically 13% above single crystals' measured values and 50% above polycrystals', and one in ten was off by a factor of 2. None of those was a metal or a magnet, or held hydrogen."}, "notes": ["The crystal is taken as perfectly ordered, and any mixing of its elements on one kind of site, as in a solid solution, would usually lower the conductivity, and greatly if their masses differ widely.", "The conductivity is a mean over directions, for the perfect lattice as it is at 0 K, whether or not that survives to this temperature.", "The force constants were fitted to the forces in 50 randomly displaced supercells, without the long-range forces of Born charges, for which the crystal's gap in r²SCAN is too narrow.", "The forces are those of the ferromagnetic state that was calculated, at 0 K. Heat that the spins carry is left out, and so is their scattering of phonons. That scattering would lower the lattice's part, above all where the spins are disordered. In our test at 300 K, MnF₂, MnO and MnTe, and NiO and Fe₂O₃ with a U, came out at 0.7 to 1.4 times their measured conductivities, but Cr₂O₃ at 3.4 times.", "The strongest bonds set the cubic forces' share, which says little of a loosely held atom.", "The carriers' medians are weighted by the heat that each mode carries, and that of the free path needn't be the product of the other two. These medians follow whichever modes still carry the heat, so more scattering can raise them.", "Branches are counted from the lowest at each wavevector.", "The phonons' mesh has 490 wavevectors, and a listed mode's share of the heat is that of all its equivalent wavevectors together. The modes nearest Γ also stand for the longer waves that the mesh misses, so their shares, and those of the lowest frequencies, depend on the mesh.", "Tunnelling between branches is in the conductivity, and is left out of the shares of the heat and of the medians.", "An element's sites are numbered in the order in which the structure lists them.", "The heat capacity and the diffusivity too are the vibrations' alone.", "Wavevectors q are in the reciprocal axes of the conventional cell.", "The remaining notes are on the crystal's structure and ground state.", "r²SCAN can choose the wrong magnetic order, or give one to a crystal that really has none."], "caution": "The crystal's structure or ground state is in some doubt; see the notes after the results.", "values": {"conductivity_W_per_m_K": 5.6, "conductivity_by_axis_W_per_m_K": {"a": 5.8, "b": 5.8, "c": 5.4}, "isotopically_pure_conductivity_W_per_m_K": 5.7, "conductivity_in_100_nm_grains_W_per_m_K": 3.5, "conductivity_by_axis_within_one_100_nm_grain_W_per_m_K": {"a": 3.6, "b": 3.6, "c": 3.2}, "frequency_below_which_heat_is_carried_in_100_nm_grains_cm-1": {"50%": 72, "90%": 184}, "percent_of_heat_by_the_lowest_three_branches_in_100_nm_grains": 72, "lattice_thermal_diffusivity_mm2_per_s": 2.5, "isochoric_heat_capacity_MJ_per_m3_K": 2.23, "heat_carriers": {"median_free_path_nm": 49, "median_speed_km_per_s": 3.2, "median_lifetime_ps": 13, "percent_of_heat_capacity_that_carries_half_the_heat": 0.59}, "frequency_below_which_heat_is_carried_cm-1": {"50%": 58, "90%": 160}, "percent_of_heat_by_frequency_cm-1": {"0 to 40": 28, "40 to 60": 27, "60 to 80": 17, "80 to 100": 10, "100 to 120": 3, "120 to 140": 1, "140 to 160": 3, "160 to 180": 3, "180 to 200": 2, "over 200": 5}, "percent_of_heat_by_branch": {"1": 21, "2": 38, "3": 23, "4": 2, "5": 1, "6": 0, "7 to 42": 14}, "modes_that_carry_the_most_heat": [{"branch": 3, "at": "q = (1/7, 0, 1/5)", "equivalent_wavevectors": 8, "frequency_cm-1": 58, "speed_km_per_s": 6.0, "lifetime_ps": 20, "percent_of_heat": 5.9}, {"branch": 2, "at": "q = (1/7, 0, 0)", "equivalent_wavevectors": 4, "frequency_cm-1": 22, "speed_km_per_s": 3.4, "lifetime_ps": 100, "percent_of_heat": 5.5}, {"branch": 3, "at": "q = (1/7, 0, 0)", "equivalent_wavevectors": 4, "frequency_cm-1": 42, "speed_km_per_s": 6.2, "lifetime_ps": 25, "percent_of_heat": 4.3}, {"branch": 2, "at": "q = (1/7, 0, 1/5)", "equivalent_wavevectors": 8, "frequency_cm-1": 31, "speed_km_per_s": 3.2, "lifetime_ps": 45, "percent_of_heat": 3.7}, {"branch": 1, "at": "q = (1/7, 0, 0)", "equivalent_wavevectors": 4, "frequency_cm-1": 21, "speed_km_per_s": 3.3, "lifetime_ps": 68, "percent_of_heat": 3.3}, {"branch": 3, "at": "q = (1/7, 1/7, 1/5)", "equivalent_wavevectors": 8, "frequency_cm-1": 71, "speed_km_per_s": 5.8, "lifetime_ps": 12, "percent_of_heat": 3.0}, {"branch": 2, "at": "q = (0, 0, 1/5)", "equivalent_wavevectors": 2, "frequency_cm-1": 23, "speed_km_per_s": 3.3, "lifetime_ps": 100, "percent_of_heat": 2.8}, {"branch": 1, "at": "q = (0, 0, 1/5)", "equivalent_wavevectors": 2, "frequency_cm-1": 23, "speed_km_per_s": 3.3, "lifetime_ps": 100, "percent_of_heat": 2.8}], "heat_capacity_weighted_anharmonic_linewidth_percent_of_frequency": 1.6, "cubic_forces_at_classical_thermal_displacements_percent_of_harmonic": 23, "four_phonon_percent_of_heat_carrying_phonons_scattering": 10, "tunnelling_percent_of_conductivity": 6}, "structure": {"cell": {"a": 7.228, "c": 9.652}, "sites": [["Zn", "2a", 0, 0, 0], ["Cr", "2c", 0, 0.5, 0.25], ["Cr", "8i", 0.2506, 0, 0.3755], ["S", "8i", 0.2195, 0, 0.6263], ["S", "8i", 0.2746, 0, 0.1282]], "relaxed_in": "r²SCAN", "starting_structure": "a calculated one from the Alexandria database"}, "ground_state": {"method": "r²SCAN", "program": "dft", "energy_above_hull_meV_per_atom": 19, "magnetic_order": "ferromagnetic"}, "notes_on_the_results": {"notes": ["The conductivity would be 11% higher without four-phonon scattering, and 1% lower in the relaxation-time approximation.", "Our own correction for the longest sound waves, which phono3py's mesh samples poorly, gives 15% of the conductivity.", "The grains' walls are taken to scatter every phonon. The conductivity in grains includes 0.34 W/(m K) of tunnelling, which was calculated again with the walls' scattering added to the modes' widths. The values by axis within one grain include tunnelling.", "Tunnelling isn't calculated again for the mean values without four-phonon scattering and with one isotope of each element, but is held at 0.34 W/(m K).", "By the fitted force constants, the lowest optical mode at Γ is 110 cm⁻¹, with 79% of its kinetic energy on Cr (68% on Cr1 and 11% on Cr2) and 21% on S (14% on S1); and the lowest mode of the waves that double the cell, at q = (1/2, 0, 1/2), is 66 cm⁻¹, with 52% of its kinetic energy on Cr (35% on Cr2 and 16% on Cr1) and 42% on S (23% on S1 and 18% on S2). A mode can be low because its atoms are heavy, so these shares needn't show which atom is held most loosely.", "A separate calculation of its harmonic spectrum, by frozen waves, found no imaginary mode at its own wavevectors.", "The remaining notes are on the crystal's structure and ground state.", "The crystal's relaxation began in space group F-43m with 14 atoms in the primitive cell, and didn't keep that symmetry.", "The gap depends on the magnetic order: on the k-points of the final runs in r²SCAN, an order with opposed spins at +6.9 meV per Cr has a gap about 0.5 eV wider than the given order's.", "Calculated moments can open a gap as narrow as this crystal's in one that is really a metal, as r²SCAN's do in TaSe₂, though a real gap may also be wider."]}, "run_times": {"this_property": ["Drawing of randomly displaced supercells: 2 s on 4 vCPUs (AMD EPYC).", "r²SCAN single point, 54 runs (spin-polarised): from 67 s (84 atoms, 12 k-points) to 8.1 min (140 atoms, 20 k-points) on 16 vCPUs (AMD EPYC), summing to 3.1 h.", "phono3py and FourPhonon, phonon Boltzmann transport with three-phonon scattering and randomly sampled four-phonon processes, after a fit of force constants to given forces (14 atoms, 490 three-phonon q-points): 2.7 min on 16 vCPUs (AMD EPYC).", "Together these used 50 vCPU-hours."]}}